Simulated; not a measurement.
{"material": "amorphous Hf₇₄Ti₁₅Sc₁₁ oxide", "nominal_atomic_percent": {"Hf": 25.13, "O": 66.04, "Sc": 3.74, "Ti": 5.09}, "how_its_cells_were_made": "The learned potential PET-MAD-S 1.6 cooled 6 melts of about 100 atoms (starting temperature 4100 to 4500 K) at 91 to 280 K/ps, with its pressure corrected to DFT's, to 45% of their starting temperature, and then to 300 K in a few ps. VASP, in r²SCAN+rVV10 without spin, then relaxed each glass's atoms and volume at 0 K. Springs kept the hot anions from pairing. So fast a quench leaves more disorder than a real glass has, and the composition may really crystallise or unmix.", "cells": 6, "density": {"method": "The volume that VASP's r²SCAN+rVV10 gave after the learned potential's quench.", "known_error": "It was 4% from the measured density (root mean square) in 45 oxide glasses and dense films.", "g_per_cm3": 8.23}, "thermal_conductivity": {"method": "Calculated by the harmonic theory of Allen and Feldman, in r²SCAN+rVV10 without spin, by our plane-wave PAW DFT code. That relaxed each cell's atoms again at its volume, to 0.003 eV/Å, and found its force constants by perturbation theory, at 500 eV and Γ. They were interpolated to 4×4×4 wavevectors, with the long-ranged forces of the Born charges. A mode's diffusivity sums its couplings to the others by the heat flux, and we gave that sum's delta function a Gaussian's standard deviation of 1.2 meV, which is four spacings of the lower half of the modes. The modes have Bose–Einstein statistics, and the structure is frozen at every temperature. Anharmonicity, the long free paths of sound waves, any electrons' heat and a film's interfaces are left out.", "known_error": "It usually reads low, and it failed its check on films. For about 55 bulk oxide glasses at room temperature, it gave a median 0.8 of the measured value, and 0.65 to 1.1 for eight in ten. About a quarter of those were measured as diffusivities, which we multiplied by our own heat capacities. For 19 oxide and nitride films the median was 0.8 too, but that range was 0.5 to 1.6, and it predicted the changes between one laboratory's films no better than assuming none. In–Zn and In–Ga–Zn oxides read 0.45 to 0.75, and no oxide of Hf or Zr could be checked. Other temperatures are nearly unchecked, and the cold values can be much lower still, as Si₃N₄'s was at 100 K.", "numerical_tests": "In tests on three to fourteen oxide cells each, other k-points, a higher cutoff or HSE06 moved the value at 300 K by under 2%. Twice the atoms moved Al₂O₃'s by 2%, and SiO₂'s by −1 ± 8%. VASP's force constants, with our own sum, agreed within 3% in two cells.", "cautions": ["Some of these results are doubtful; see the notes after them."], "at_300_k_w_per_m_k": 0.868, "its_standard_error_over_the_cells": 0.02, "by_cell_at_300_k_w_per_m_k": {"1": 0.852, "2": 0.866, "3": 0.911, "4": 0.807, "5": 0.871, "6": 0.902}, "thermal_diffusivity_at_300_k_mm2_per_s": 0.335, "by_temperature_w_per_m_k": {"100 K": 0.397, "150 K": 0.568, "200 K": 0.701, "250 K": 0.798, "300 K": 0.868, "400 K": 0.956, "500 K": 1.0, "600 K": 1.03}, "notes_on_the_results": {"cautions": ["In cell 5, some interpolated modes away from Γ are imaginary, and are left out."]}}, "minimum_thermal_conductivity": {"method": "Cahill and Pohl's formula, for comparison, with the speeds of sound from Voigt's averages of VASP's r²SCAN+rVV10 elastic constants. For those a learned potential proposed how the ions follow a strain.", "known_error": "For about 75 oxides and nitrides, the value at 300 K was a median 1.0 times the measured one, and 0.7 to 1.6 for eight in ten. Such cells' Young's moduli average about a fifth under the measured ones, so the speeds are probably a tenth low.", "longitudinal_and_transverse_speeds_km_per_s": [5.1, 2.7], "at_300_k_w_per_m_k": 0.99, "at_high_temperature_w_per_m_k": 1.1}, "thermodynamics": {"method": "Our harmonic sums over the same r²SCAN+rVV10 modes of our DFT code, at constant volume.", "known_error": "They weren't checked against measurements. They leave out anharmonicity, expansion, the glass transition and the configurational entropy.", "heat_capacity_j_per_g_k": {"100 K": 0.126, "150 K": 0.192, "200 K": 0.245, "250 K": 0.285, "300 K": 0.314, "400 K": 0.352, "500 K": 0.373, "600 K": 0.386}, "vibrational_entropy_at_300_k_j_per_k_and_mole_of_atoms": 19.3, "zero_point_energy_mev_per_atom": 69.3}, "vibrations": {"method": "Our sums over the same harmonic r²SCAN+rVV10 modes and Allen–Feldman diffusivities of our DFT code, with the cells pooled. A participation ratio is 1 where all atoms share a mode's energy equally.", "known_error": "They weren't checked against measurements. In four cells of various glasses, VASP's wavenumbers agreed within about 5 cm⁻¹ (root mean square). So small a cell describes the lowest band poorly, and overstates a localised mode's participation ratio.", "columns": ["per cent of the modes", "their mean diffusivity in mm²/s", "per cent of the conductivity at 300 K", "their mean participation ratio at Γ", "per cent of the infrared intensity at Γ, by the Born charges of every cell"], "by_wavenumber_per_cm": {"0 to 50": [1.4, 0.883, 5.0, 0.13, 0.1], "50 to 100": [7.3, 0.463, 13.3, 0.22, 0.6], "100 to 150": [9.4, 0.37, 13.4, 0.24, 1.2], "150 to 200": [8.4, 0.324, 10.2, 0.31, 2.9], "200 to 250": [7.8, 0.277, 7.8, 0.37, 6.2], "250 to 300": [7.6, 0.29, 7.6, 0.37, 10.6], "300 to 350": [7.5, 0.309, 7.5, 0.37, 14.5], "350 to 400": [7.4, 0.333, 7.6, 0.38, 15.3], "400 to 450": [7.1, 0.33, 6.6, 0.37, 11.5], "450 to 500": [7.1, 0.316, 5.9, 0.34, 9.6], "500 to 550": [6.7, 0.292, 4.7, 0.33, 8.1], "550 to 600": [6.0, 0.278, 3.7, 0.3, 7.2], "600 to 650": [4.4, 0.272, 2.4, 0.29, 4.1], "650 to 700": [3.3, 0.292, 1.7, 0.28, 2.8], "700 to 750": [3.4, 0.283, 1.5, 0.27, 1.8], "750 to 800": [3.0, 0.202, 0.8, 0.18, 1.9], "800 to 850": [1.7, 0.135, 0.3, 0.11, 1.1], "850 to 900": [0.4, 0.076, 0.0, 0.05, 0.5], "900 to 950": [0.1, 0.087, 0.0, 0.04, 0.1]}}, "dielectric_response": {"method": "Perturbation theory in r²SCAN+rVV10 by our DFT code, on a shifted 2×2×2 mesh, with the ions' part from the harmonic modes at Γ. One soft mode can dominate that part in a cell, so these are medians over every cell.", "known_error": "These weren't themselves checked against measurements. In 356 oxide cells both constants were a median 2% above those of a method in VASP, whose static constant erred by about 25% against measured oxides. That one was 1.6 to 1.8 times too high for five of nine films with much La or Zr, and only 0.4 to 0.6 of the four highest measured constants, those of Nb₂O₅, SrTa₂O₆, LaLuO₃ and a bismuth borate.", "electronic_dielectric_constant": 4.54, "static_dielectric_constant": 20.9, "mean_born_charges_e": {"Hf": 5.1, "O": -2.52, "Sc": 3.84, "Ti": 4.68}}, "notes_on_the_results": {"remarks": ["1 of the 6 melts showed Bragg peaks at first, and ended amorphous only when cooled again, faster."]}, "run_times": ["r²SCAN+rVV10 relaxation, perturbation theory with a field and Allen–Feldman sums in our DFT code, 6 runs (100 to 101 atoms): 734 to 853 s each on 16 vCPUs (AMD EPYC)."]}